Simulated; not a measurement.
{"formula": "NdY3S6", "space_group": "P2_1/m", "property": "effective masses", "method": {"name": "r²SCAN without spin–orbit coupling or phonons, as the bare bands' conductivity masses, averaged over each edge's carriers at 300 K", "program": "Our DFT code and BoltzTraP2 26.3.1", "known_error": "We have no test with 4f electrons in the core, and in our tests against HSE06 with spin–orbit coupling, r²SCAN's mean masses were 8% off for the electrons of 12 semiconductors and 13% off for the holes of nine, which were mostly too light."}, "notes": ["A carrier's mass is the harmonic mean over directions.", "The distance to the next band is the least at one k-point, among the states within 0.1 eV of the edge.", "Real 4f levels, which are left out, can lie within the gap, and then take the place of a band edge.", "The remaining notes are on the crystal's structure and ground state.", "Nd is calculated as trivalent, with its 4f electrons held in the core, so their moment and levels are left out. Its PAW file is pslibrary's, regenerated with an added f projector that was set by agreement with VASP.", "The gap in r²SCAN is typically 20 to 30% too narrow, by our tests."], "structure": {"cell": {"a": 11.082, "b": 3.991, "c": 11.357, "beta": 108.71}, "sites": [["Nd", "2e", 0.0484, 0.25, 0.194], ["Y", "2e", 0.1615, 0.25, 0.5862], ["Y", "2e", 0.4394, 0.25, 0.3323], ["Y", "2e", 0.6809, 0.25, 0.0024], ["S", "2e", 0.1164, 0.25, 0.9628], ["S", "2e", 0.3957, 0.25, 0.5596], ["S", "2e", 0.4773, 0.25, 0.1116], ["S", "2e", 0.7371, 0.25, 0.7731], ["S", "2e", 0.8048, 0.25, 0.2513], ["S", "2e", 0.9181, 0.25, 0.5947]], "relaxed_in": "r²SCAN", "starting_structure": "a calculated one from the Materials Project"}, "values": {"electron_mass_mₑ": 0.75, "electron_masses_by_direction_mₑ": {"along b": 0.43, "at 7° from the normal to the ab plane": 0.94, "at 7° from a": 1.6}, "electron_density_of_states_mass_mₑ": 0.85, "effective_density_of_conduction_states_at_300_K_per_cm3": 2e+19, "conduction_bottom_at": "Γ", "distance_to_the_next_conduction_band_eV": 0.58, "hole_mass_mₑ": 0.78, "hole_masses_by_direction_mₑ": {"at 2° from [10−1]": 0.37, "along b": 1.5, "at 4° from [101]": 2.0}, "hole_density_of_states_mass_mₑ": 1.0, "effective_density_of_valence_states_at_300_K_per_cm3": 2.6e+19, "valence_top_at": "Γ", "distance_to_the_next_valence_band_eV": 0.35}, "ground_state": {"method": "r²SCAN", "program": "our DFT code", "energy_above_hull_meV_per_atom": 0, "magnetic_order_without_4f_moments": "none"}, "run_times": {"this_property": ["Our DFT code, r²SCAN single point with band energies, 6 runs (20 atoms, 20 k-points): from 13 s (bands at 39 k-points) to 57 s (bands at 320 k-points) on 16 vCPUs (AMD EPYC), summing to 3.2 min.", "BoltzTraP2, band interpolation and Boltzmann transport (20 atoms, 4 bands, 535 irreducible k-points): 21 s on 4 vCPUs (AMD EPYC).", "Together these used 52 vCPU-minutes."]}}